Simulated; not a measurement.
{"formula": "C8H20N2O2Sn", "space_group": "Aea2", "property": "electric field gradients and quadrupole couplings", "method": {"name": "r²SCAN+rVV10", "program": "dft", "known_error": "In our tests on 74 crystals, 83 quadrupole couplings of various elements lay typically 10% from the measured ones, and within 25% four times in five, though small ones can be far off."}, "notes": ["The gradients are for atoms at rest. Vzz is the tensor's principal value of largest size. A coupling is the size of eQVzz/h, for the isotope's tabulated quadrupole moment Q (Stone, IAEA, INDC(NDS)-0833, 2021). A site's number counts its element's sites in the structure's order.", "Spin–orbit coupling is left out, which can move the gradients at and beside Sn. In our tests it moved some heavy elements' by next to nothing, and Bi's in Bi₂Se₃ by over half.", "Our tests had no ²H, and no ¹⁴N in a molecule. Where water or a CH₃, NH₃ or NH₄ group turns, a measured coupling is an average, and can be far smaller.", "The remaining notes are on the crystal's structure and ground state.", "In a crystal of molecules, the gap in r²SCAN+rVV10 was typically 35 to 45% narrower than by G₀W₀ in our tests."], "structure": {"cell": {"a": 11.47, "b": 10.006, "c": 9.951}, "sites": [["N", "8b", 0.0893, 0.2112, 0], ["H", "8b", 0.0298, 0.1476, 0.4261], ["H", "8b", 0.0619, 0.212, 0.5881], ["H", "8b", 0.0527, 0.4073, 0.0672], ["H", "8b", 0.0751, 0.1665, 0.2025], ["H", "8b", 0.1327, 0.2807, 0.8073], ["H", "8b", 0.208, 0.2488, 0.1581], ["H", "8b", 0.2345, 0.0057, 0.2142], ["H", "8b", 0.2341, 0.3281, 0.936], ["H", "8b", 0.2305, 0.1618, 0.8749], ["H", "8b", 0.2209, 0.0429, 0.5494], ["Sn", "4a", 0, 0, 0.9262], ["C", "8b", 0.0079, 0.3216, 0.022], ["C", "8b", 0.1446, 0.1722, 0.1276], ["C", "8b", 0.1768, 0.2484, 0.899], ["C", "8b", 0.2013, 0.0352, 0.1145], ["O", "8b", 0.123, 0.4396, 0.5672]], "relaxed_in": "r²SCAN+rVV10", "starting_structure": "a measured one from the Crystallography Open Database"}, "values": {"sites": {"N": {"Vzz_1e21_V_per_m2": -8.64, "asymmetry": 0.03, "Vzz_axis": "at 72° to its shortest bond (to C)", "isotope": "14N", "quadrupole_coupling_size_MHz": 4.27, "highest_NQR_line_MHz": 3.23}, "H1": {"Vzz_1e21_V_per_m2": 2.78, "asymmetry": 0.07, "isotope": "2H", "quadrupole_coupling_size_MHz": 0.192, "highest_NQR_line_MHz": 0.147}, "H2": {"Vzz_1e21_V_per_m2": 2.74, "asymmetry": 0.07, "isotope": "2H", "quadrupole_coupling_size_MHz": 0.19, "highest_NQR_line_MHz": 0.145}, "H3": {"Vzz_1e21_V_per_m2": 2.67, "asymmetry": 0.07, "isotope": "2H", "quadrupole_coupling_size_MHz": 0.185, "highest_NQR_line_MHz": 0.142}, "H4": {"Vzz_1e21_V_per_m2": 2.72, "asymmetry": 0.07, "isotope": "2H", "quadrupole_coupling_size_MHz": 0.188, "highest_NQR_line_MHz": 0.144}, "H5": {"Vzz_1e21_V_per_m2": 2.71, "asymmetry": 0.07, "isotope": "2H", "quadrupole_coupling_size_MHz": 0.187, "highest_NQR_line_MHz": 0.144}, "H6": {"Vzz_1e21_V_per_m2": 2.61, "asymmetry": 0.06, "isotope": "2H", "quadrupole_coupling_size_MHz": 0.18, "highest_NQR_line_MHz": 0.138}, "H7": {"Vzz_1e21_V_per_m2": 2.62, "asymmetry": 0.06, "isotope": "2H", "quadrupole_coupling_size_MHz": 0.181, "highest_NQR_line_MHz": 0.138}, "H8": {"Vzz_1e21_V_per_m2": 2.54, "asymmetry": 0.07, "isotope": "2H", "quadrupole_coupling_size_MHz": 0.175, "highest_NQR_line_MHz": 0.135}, "H9": {"Vzz_1e21_V_per_m2": 2.78, "asymmetry": 0.08, "isotope": "2H", "quadrupole_coupling_size_MHz": 0.192, "highest_NQR_line_MHz": 0.148}, "H10": {"Vzz_1e21_V_per_m2": 2.57, "asymmetry": 0.05, "isotope": "2H", "quadrupole_coupling_size_MHz": 0.178, "highest_NQR_line_MHz": 0.136}, "Sn": {"Vzz_1e21_V_per_m2": -27.9, "asymmetry": 0.51}, "C1": {"Vzz_1e21_V_per_m2": 2.71, "asymmetry": 0.23}, "C2": {"Vzz_1e21_V_per_m2": 2.66, "asymmetry": 0.06}, "C3": {"Vzz_1e21_V_per_m2": 2.68, "asymmetry": 0.15}, "C4": {"Vzz_1e21_V_per_m2": 2.54, "asymmetry": 0.2}, "O": {"Vzz_1e21_V_per_m2": 15.8, "asymmetry": 0.47, "isotope": "17O", "quadrupole_coupling_size_MHz": 9.81, "highest_NQR_line_MHz": 2.83}}}, "ground_state": {"method": "r²SCAN+rVV10", "program": "dft", "energy_above_hull_meV_per_atom": 153, "magnetic_order": "none"}, "notes_on_the_results": {"notes": ["Among the atoms of N, Vzz lies along 4 different directions.", "By Löwdin's projections, N's p orbital along the axis of Vzz holds 1.57 electrons, and the two across it 1.15 each on average. These counts move charge from anions to cations, so they compare only between sites with like neighbours, and to about 0.03 electron. In our tests such counts followed large changes of a gradient, but not always those of about 10%."]}, "run_times": {"this_property": ["r²SCAN+rVV10 single point with electric field gradients (66 atoms, 72 k-points): 22 s on 16 vCPUs (AMD EPYC).", "r²SCAN+rVV10 single point (66 atoms, 72 k-points): 34 s on 16 vCPUs (AMD EPYC).", "Together these used 15 vCPU-minutes."]}}